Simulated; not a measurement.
{"formula": "Rb4U3NpO12", "space_group": "Im-3m", "property": "altermagnetism and spin splitting", "method": {"name": "r²SCAN+U (U = 1 eV on uranium and 1 eV on Np)", "program": "dft", "known_error": "Its classing of a given order agreed with a second analysis for all 137 antiferromagnets in our tests, so it is as sure as the calculated order and structure."}, "notes": ["In the calculated order, spins are opposed in all of the Np–U pairs at 4.33 Å and in all of the U–U pairs at 4.33 Å. The real crystal's pattern can be another.", "The values leave out spin–orbit coupling.", "The remaining notes are on the crystal's structure and ground state.", "The moments on uranium and neptunium are the spins alone, without the orbital moment, which opposes the spin and is usually as large or larger. The real moments on uranium and neptunium, and their order, may be quite different, or they may vanish.", "In our tests on UO₂, CeO₂ and CeF₃, the gap in r²SCAN+U was about 1 to 3 eV too narrow (against the measured gaps in Chen and Kaltsoyannis, J. Phys. Chem. C 126, 11426, 2022; Lukens et al., Chemical Science, 2023; and Itoh et al., Journal of Luminescence, 2009).", "With spin–orbit coupling a gap in r²SCAN+U is usually too narrow, so it needn't be nearer the real one than the gap without.", "r²SCAN+U can choose the wrong magnetic order, or give one to a crystal that really has none."], "caution": "The crystal's structure or ground state is in some doubt; see the notes after the results.", "values": {"is_altermagnet": false, "largest_spin_moment_within_a_sphere_μB": 1.9}, "structure": {"cell": {"a": 8.661}, "sites": [["Rb", "8c", 0.25, 0.25, 0.25], ["U", "6b", 0, 0.5, 0.5], ["Np", "2a", 0, 0, 0], ["O", "12d", 0.25, 0, 0.5], ["O", "12e", 0.2495, 0, 0]], "relaxed_in": "r²SCAN+U (U = 1 eV on uranium and 1 eV on Np)", "starting_structure": "a calculated one from the Alexandria database"}, "ground_state": {"method": "r²SCAN+U", "program": "dft", "energy_above_hull_meV_per_atom": 18, "magnetic_order": "antiferromagnetic"}, "notes_on_the_results": {"notes": ["It isn't an altermagnet, since a translation takes one spin's atoms to the other's, which makes the two spins' bands the same at every k-point. None of the orders that were searched is one.", "The remaining notes are on the crystal's structure and ground state.", "An order of the f orbitals strains the crystal by up to 0.2% and shifts atoms by up to 0.01 Å, which is averaged out in the structure that is given.", "The ground state's band edges weren't searched for again with spin–orbit coupling, so its gap with that may be too wide."]}}